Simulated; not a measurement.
{"film": "amorphous InGaZnO₄ of low density (5.53 g/cm³)", "defect": "an oxygen vacancy", "series": "Oxygen vacancies in amorphous InGaZnO₄ of low density (5.53 g/cm³), from site to site", "method": "Plane-wave PAW DFT in our DFT code, at the one k-point (¼, ¼, ¼) and at the film's own fixed lattice. r²SCAN found the structures, with the middle of a smooth cutoff at 330 eV in the searches and then at 540 eV. HSE06, DD-PBE0 and HISS are single points at those structures, at 510 eV. DD-PBE0 has 1/ε∞ = 0.292 of exact exchange, by the film's calculated ε∞, and HISS is a double range-separated hybrid. An even number of electrons was relaxed without spin, and then tested for a lower magnetic state in r²SCAN, but in the hybrids only at saddles with a narrow gap. \"HSE06, relaxed\" is no single point, but has each structure converged again in HSE06. At each charge DFT relaxed starting structures about the site, and for a full shell that stayed there a learned potential proposed more. The lowest form at the site was taken, which needn't be the lowest in the cell. Where hops were searched, it then settled, step by step, into any lower minimum that it reaches with its electrons kept, either over less than 0.2 eV or, if that minimum is no hop away, by a way no higher than its lowest hop. Values are for the settled form unless they say otherwise. A vacancy lies at that O site of the perfect film which is left over when all O are matched to those by the least movement, so it can move while trapped electrons stay on some of the same metals. An ionised one often settles at another site, and its main level then includes that move. Annealing, which wasn't done, would let an ionised one find lower sites and the glass close up further about it, and so raise its levels. A formation energy has the Fermi level at the conduction edge, counts O from ½O₂ and H from ½H₂ at rest, and has Kumagai and Oba's correction for a charge's images. A level (q/q′) is the Fermi level at which those charges tie. Levels are counted from the same method's conduction edge in the perfect cell, with its atoms at rest, so a negative one is in the gap and a positive one in the band. That edge is at Γ, from a 2×2×2 mesh. Electrons that spread over more than a quarter of the atoms are the band's, and give no value. Atoms' shares and charges, lengths and harmonic wavenumbers are r²SCAN's. A free energy adds the ideal gas and three modes for each atom that comes or goes, and no other change in the film's vibrations or edges. To see whether the glass itself had relaxed, each full shell's form was undone, with any missing O put back in the best of up to 25 holes. A form one hop away wasn't, and may include such a gain. It's the end of one of the lowest few hops, and others may end lower. In, Ga and Zn count as bonded to O within 2.65, 2.35 and 2.5 Å, and to H within 2.45, 2.2 and 2.25. A bond to O is broken or made if it passes that by 0.15 Å on both sides. Coordinates are in Å from the O, the vacant site, the H or the middle of two H.", "film's_making": "The film is modelled by 8 cubic, periodic and stoichiometric cells of 168 atoms, with no surface and no hydrogen of their own. A learned potential cooled each from a melt, at 10 K/ps from 1,900 to 700 K, in a swollen box that it then released, which left it less dense, with wider voids. r²SCAN relaxed the cells to zero pressure, though a cube keeps a shear stress of about 1 GPa, and aged them: it put a vacancy (neutral, and +2) or a proton at each O, or a hydride beside each metal atom, relaxed, undid that and relaxed again, and kept any form that was over 0.04 eV lower with no O–O or metal–metal bond. A wider search can still find lower ones. A sputtered or ALD film isn't made so, and its structure may differ.", "known_errors": "At 34 sites r²SCAN's search was repeated with twice the effort and another seed. Of their 60 forms, 49 kept their energy within 0.05 eV. Seven came out lower, by up to 0.4 eV (about 30% of r²SCAN's gap), and four higher, by up to 0.75. Forms in five compositions were relaxed again in cells eight times as large, in r²SCAN at the lower cutoff and with no new search. Some bare vacancies then gave their electrons to the band, and fell by 0.4 to 1.5 eV (30% of r²SCAN's gap or more), so the small cell can hold forms that a film wouldn't. They were all three neutral ones whose filled level lay within 0.3 eV of the conduction edge, three of 13 from there to 0.7, and seven of nine at +1 within 0.6, but none of 13 deeper forms. With electrons kept at the defect, 39 levels moved by 0.05 eV (root mean square; 4% of that gap), and 81 formation energies by 0.06, but 20 others, in which more than five atoms move over 0.5 Å, by 0.18 (15%). At the same structures, 16 r²SCAN levels differed in VASP by 0.04 eV, and 40 formation energies by 0.07 (root mean squares; 3 and 5% of the gap). From each method's conduction edge, 29 levels lay on average 0.57 eV higher in r²SCAN than in the RPA with G₀W₀'s edge, and 0.40 higher in HSE06 (19 and 14% of G₀W₀'s gap). DD-PBE0's and HISS's differed from the RPA's by 2 and 5% of it (root mean squares), though their gaps are 17% wider. Where the ionised vacancy barely stays at its site, how far it settles depends on the search. ", "lab_check": "We found no measured thermodynamic level or formation energy of this defect in an amorphous film, so those and their trends with composition are unchecked. In crystalline ZnO, each method makes the vacancy deep, with no stable +1 charge, as is observed. Its filled level's depth there was 32% (1.0 eV) less than its absorption peak's energy in HSE06, which misses our bar of 0.8 eV, and 9 to 11% less in DD-PBE0 and HISS. With no bar set, 53 neutral vacancies' filled levels in amorphous InGaZnO₄ were compared with the mean optical depths of states in two sorts of transistor, which were put down to vacancies only by comparison with DFT. On average HSE06's were 17 and 31% too shallow, DD-PBE0's 36 and 13% too deep, and HISS's within 15%. HSE06's gap of amorphous InGaZnO₄ is 21% under measured ones, and DD-PBE0's and HISS's are 8 to 9% over.", "cell": {"atoms": "In24 Ga24 Zn24 O96", "side_Å": 13.09, "film's_density_g/cm³": 5.53}, "site": "cell 5, site 101 (In2Ga), an O that was chosen at random, apart from its cell's others, but its defect then led to a lower form of the cell, in which it needn't be a typical one", "that_O_in_the_perfect_film": {"Bader_charge_e": -1.3, "electron's_potential_energy_over_the_mean_at_O_eV": 0.35}, "cell's_gap_eV": {"r²SCAN": 1.43, "HSE06": 2.54, "DD-PBE0": 3.65, "HISS": 3.46, "HSE06, relaxed": 2.6}, "calculated_static_permittivity_in_the_correction": 11.0, "charges": [{"charge": "+2", "starting_structures": "28, of which 2 went to another place or bonding", "film's_change": {"furthest_move": "O by 0.81 Å", "move_over_0.5_Å": "2 O, 1 Ga and 2 In", "bonds_broken": "2 In–O and 1 Ga–O", "bonds_made": "2 In–O, 2 Ga–O and 1 Zn–O"}, "formation_energy_eV": {"r²SCAN": 2.77, "HSE06": 2.92, "DD-PBE0": 3.89, "HISS": 3.9, "HSE06, relaxed": 2.99}, "of_which_the_images'_correction_in_r²SCAN_eV": 0.43}, {"charge": "+1", "starting_structures": "6, of which 3 gave electrons to the conduction band", "trapped_electrons": {"of_the_highest_filled_level": "Ga with 3 O has 20% (and gains 0.38 e), In with 5 O has 18% (and gains 0.34 e)", "closest_of_those_metals": "Ga–In at 3.01 Å, against 3.69 in the perfect film"}, "film's_change": {"furthest_move": "Zn by 0.97 Å", "move_over_0.5_Å": "1 Zn, 4 O, 2 In and 1 Ga", "bonds_broken": "1 In–O and 2 Zn–O", "bonds_made": "1 In–O, 1 Ga–O and 3 Zn–O"}, "trapped_electrons'_Kohn–Sham_level_eV": {"r²SCAN": -0.86, "HSE06": -1.48, "DD-PBE0": -2.48, "HISS": -2.11, "HSE06, relaxed": -1.5}, "formation_energy_eV": {"r²SCAN": 3.79, "HSE06": 4.0, "DD-PBE0": 4.61, "HISS": 5.03, "HSE06, relaxed": 4.02}, "of_which_the_images'_correction_in_r²SCAN_eV": 0.1}, {"charge": "0", "starting_structures": "28, of which 4 gave electrons to the conduction band", "trapped_electrons": {"of_the_highest_filled_level": "In with 5 O has 18% (and gains 0.64 e), Ga with 3 O has 17% (and gains 0.55 e)", "closest_of_those_metals": "In–Ga at 2.69 Å, against 3.69 in the perfect film"}, "film's_change": {"furthest_move": "Zn by 0.98 Å", "move_over_0.5_Å": "1 Zn, 3 O, 1 Ga and 1 In", "bonds_broken": "2 Zn–O", "bonds_made": "2 Zn–O"}, "atoms_within_3.5_Å_xyz": "Ga 0.02 0.89 -0.75; In -1.46 -0.95 0.53; O 1.81 0.31 -0.61; In 1.96 -1.67 -0.06; O -0.39 0.64 -2.54; O 0.17 2.71 -0.40; O 0.47 -2.55 1.14; O -1.10 -0.70 2.81; O -1.56 -2.29 -1.70; Ga 0.46 -1.67 2.83; O -1.87 2.27 1.61; O 1.48 -2.47 -1.86; O 2.00 -0.65 2.74; O -3.45 -0.40 0.39", "trapped_electrons'_Kohn–Sham_level_eV": {"r²SCAN": -0.9, "HSE06": -1.55, "DD-PBE0": -2.53, "HISS": -2.12, "HSE06, relaxed": -1.64}}], "level_(+2/0)_from_the_conduction_edge_eV": {"r²SCAN": 0.25, "HSE06": 0.12, "DD-PBE0": -0.3, "HISS": -0.07, "HSE06, relaxed": 0.08}, "levels_with_every_charge_at_the_chosen_site_eV": {"(+2/+1)": {"r²SCAN": 1.02, "HSE06": 1.07, "DD-PBE0": 0.72, "HISS": 1.12, "HSE06, relaxed": 1.03}}, "notes": ["Adding this defect and undoing it lowered the cell by 0.32 eV in r²SCAN, so the search began again from the lower cell, in which the chosen O may have moved, and all values are counted from that.", "At charge +2, the film doesn't go back once the defect is undone, but in r²SCAN stays 0.08 eV over where it began.", "At charge +1, the program warns of unconfirmed_state in HSE06, DD-PBE0, HISS and relaxed HSE06."], "note_on_the_runs": "A run of rough relaxations has up to four, with the time of all and the steps of the longest.", "run_times": ["rough r²SCAN relaxations of a search, in our DFT code, 78 runs (167 to 168 atoms): 53 to 1,045 s each on 8 vCPUs (AMD EPYC, Intel Xeon).", "relaxations with a learned potential, and not DFT, 4 runs (167 atoms): 3 to 5 s each on one shared H100.", "r²SCAN relaxation and single point, in our DFT code, 6 runs (167 to 168 atoms): 214 to 412 s each on 8 vCPUs (AMD EPYC).", "single points in HSE06, DD-PBE0, HISS, with the search for lower states, in our DFT code, 4 runs (167 to 168 atoms): 41 to 183 s each on one H200.", "HSE06 relaxation and single point, in our DFT code, 3 runs (167 to 168 atoms): 19 to 24 s each on one H200.", "rough r²SCAN relaxations of a search, in our DFT code, 4 runs (167 atoms): 207 to 392 s each on 4 vCPUs (AMD EPYC, Intel Xeon).", "HSE06 relaxation and single point, in our DFT code (167 atoms): 78 s on one H100.", "the molecule O₂ in each method, in our DFT code (2 atoms): 229 s on 8 vCPUs (AMD EPYC).", "r²SCAN force constants by finite differences, in our DFT code (168 atoms): 282 s on 8 vCPUs (AMD EPYC).", "single points in r²SCAN, HSE06, DD-PBE0, HISS, with the search for lower states, in our DFT code (168 atoms): 152 s on one H200.", "single points in HSE06, with the search for lower states, in our DFT code (168 atoms): 45 s on one H200."]}